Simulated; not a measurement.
{"formula": "Mg2Sn", "space_group": "Fm-3m", "property": "Seebeck coefficient against doping and temperature", "of": {"carriers": "holes"}, "method": {"name": "Boltzmann equation at a constant relaxation time, on r²SCAN's bands with spin–orbit coupling", "program": "The DFT code and BoltzTraP2 26.3.1", "known_error": "In our tests on six undoped semimetals at 300 K, it had the wrong sign in four, and missed the measured coefficients by 9 to 177 μV/K. In later tests with the DFT code on ScAs and WSi₂, whose bands overlap by over 1 eV, it had the right signs, and missed their small coefficients by up to 7 μV/K. In our tests on 18 doped crystals with gaps under 1 eV in r²SCAN, it missed 76 measured coefficients by 24 μV/K in the median, and nine in ten by under 100."}, "notes": ["BoltzTraP2 interpolated the bands from 200 k-points that symmetry leaves distinct, and misses further points near the edges by about 1 meV.", "The undoped values hang on the gap, and the coefficient above all on the assumption that electrons and holes have the same relaxation time.", "Each mass is that of one parabolic band with as many holes and the same conductivity or Seebeck coefficient. Those are of the holes alone, and count the undoped crystal's own among them.", "While one sign of carrier conducts, the coefficient depends on how the relaxation time changes with energy, and not on its length. The second set of values has scattering in proportion to the density of states, which in doped crystals missed measurements by more, nearly always falling short, and sometimes had the wrong sign.", "Doping only moves the Fermi level in the static crystal's bands, which is crude at 10²¹ per cm³. Phonon drag and polarons are left out, and whether the crystal can be so doped or so heated isn't calculated.", "The remaining notes are on the crystal's structure and ground state.", "With spin–orbit coupling a gap in r²SCAN is usually too narrow, so it needn't be nearer the real one than the gap without."], "caution": "Some of these results are doubtful; see the notes after them.", "values": {"net_doping_per_cm3": [1e+18, 1e+19, 1e+20, 1e+21], "seebeck_coefficient_microvolt_per_K": {"300 K": [-20, 129, 89, 31], "600 K": [-42, 2, 142, 62], "900 K": [-54, -36, 105, 90]}, "seebeck_coefficient_with_scattering_by_density_of_states_microvolt_per_K": {"300 K": [8, 89, 39, 13], "600 K": [-6, 15, 71, 27], "900 K": [-9, -1, 57, 41]}, "conductivity_over_relaxation_time_1e18_per_ohm_m_s": {"300 K": [0.88, 1.2, 8.0, 65], "600 K": [3.8, 3.7, 8.1, 65], "900 K": [8.7, 8.6, 10, 65]}, "undoped_seebeck_coefficient_microvolt_per_K": {"300 K": -45, "600 K": -47, "900 K": -56}, "undoped_seebeck_coefficient_with_scattering_by_density_of_states_microvolt_per_K": {"300 K": -8, "600 K": -8, "900 K": -10}, "undoped_conductivity_over_relaxation_time_1e18_per_ohm_m_s": {"300 K": 0.89, "600 K": 3.8, "900 K": 8.7}, "undoped_carriers_of_each_sign_per_cm3": {"300 K": 4.2e+18, "600 K": 2e+19, "900 K": 5e+19}, "fermi_level_below_the_valence_band_top_eV": {"300 K": [-0.01, 0.02, 0.13, 0.43], "600 K": [-0.01, 0.0, 0.1, 0.42], "900 K": [-0.01, 0.0, 0.08, 0.4]}, "conductivity_mass_in_electron_masses": {"300 K": [0.31, 0.31, 0.35, 0.43], "600 K": [0.35, 0.35, 0.37, 0.43], "900 K": [0.37, 0.37, 0.38, 0.44]}, "seebeck_mass_in_electron_masses": {"300 K": [0.53, 0.54, 0.68, 1.0], "600 K": [0.67, 0.67, 0.75, 1.0], "900 K": [0.79, 0.79, 0.83, 1.1]}, "highest_power_factor_over_relaxation_time_1e10_W_per_m_K2_s": {"300 K": 7.0, "600 K": 25, "900 K": 53}, "doping_at_that_power_factor_per_cm3": {"300 K": 3e+20, "600 K": 5e+20, "900 K": 1e+21}, "seebeck_coefficient_at_that_power_factor_microvolt_per_K": {"300 K": 56, "600 K": 81, "900 K": 90}, "with_a_coefficient_of_at_least_100_microvolt_per_K": {"highest_power_factor_over_relaxation_time_1e10_W_per_m_K2_s": {"300 K": 6.1, "600 K": 24, "900 K": 51}, "doping_at_that_power_factor_per_cm3": {"300 K": 7e+19, "600 K": 3e+20, "900 K": 8e+20}, "seebeck_coefficient_at_that_power_factor_microvolt_per_K": {"300 K": 100, "600 K": 101, "900 K": 101}}, "gap_of_these_bands_eV": 0.04}, "structure": {"cell": {"a": 6.76}, "sites": [["Mg", "8c", 0.25, 0.25, 0.25], ["Sn", "4a", 0, 0, 0]], "relaxed_in": "r²SCAN", "starting_structure": "a measured one from the Crystallography Open Database"}, "ground_state": {"method": "r²SCAN", "program": "dft", "energy_above_hull_meV_per_atom": 0, "magnetic_order": "none"}, "notes_on_the_results": {"notes": ["The undoped crystal's own electrons and holes change the coefficient by 10 μV/K or more up to 10¹⁹ per cm³ at 300 K, up to 10²⁰ at 600 K and up to 10²⁰ at 900 K, and the second set's often at heavier doping and lower temperature too. Those values, of which some even have their sign reversed, hang on the gap, and on giving electrons and holes the same relaxation time. r²SCAN usually makes a gap too narrow. HSE06 gives these bands a gap of 0.03 eV.", "The bands have a gap of 0.04 eV, against a gap of 0.20 eV without spin–orbit coupling. A narrow gap or an overlap can change much with the method, and these results with it.", "Within 0.3 eV of their top, the valence bands have maxima at Γ (one valley, shared by 2 bands).", "The highest power factor is sought among the dopings of 10¹⁷ to 10²¹ per cm³ that give the coefficient the carriers' own sign, and leave the Fermi level within 0.5 eV of the gap. At 900 K it is still rising at one of those limits. At 300, 600 and 900 K its coefficient is under 100 μV/K in size, so the carriers' own conduction of heat would leave a poor thermoelectric.", "The remaining notes are on the crystal's structure and ground state.", "In r²SCAN, a gap as narrow as this crystal's is often half the real one, or less."]}, "run_times": {"this_property": ["r²SCAN+SOC single point with band energies, 4 runs (3 atoms, 6×6×6 k-mesh): from 6 s (bands at 17 k-points) to 14 s (bands at 113 k-points) on 4 vCPUs (AMD EPYC), summing to 39 s.", "BoltzTraP2, band interpolation and Boltzmann transport (3 atoms, 5 bands, 200 irreducible k-points): 17 s on 4 vCPUs (AMD EPYC).", "BoltzTraP2, band interpolation and search for valleys (3 atoms, 5 bands, 200 irreducible k-points): 21 s on 4 vCPUs (AMD EPYC).", "Together these used 5.1 vCPU-minutes."]}}